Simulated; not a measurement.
{"reaction": "[Ce(H₂O)₈]³⁺ + HPO₄²⁻ ⇌ [Ce(HPO₄)(H₂O)₈]⁺", "what": "Binding of HPO₄²⁻, to give Ce(III) with 1 × phosphate, at a net charge of +1", "ligand": {"name": "phosphate", "as_a_neutral_molecule": "H₃PO₄", "SMILES_without_its_movable_protons,_and_with_its_donors_numbered": "[O-:1]P([O-:2])([O-:3])=[O:4]"}, "about": "An equilibrium in water at 25 °C and infinite dilution, of the sort that decides what wet etches, cleans and polishes dissolve and keep in solution. A complex here has one central atom, and is given in its lowest form found, with whatever number of bound waters that has. Ions and ligands are crossed to fill series, so many of these species would really precipitate, polymerise or react further, or form too slowly to be seen, and none of that is considered.", "series": ["Binding of HPO₄²⁻, to give M(III) with 1 × phosphate, at a net charge of +1", "Binding of L, with a charge of −2, to give Ce(III) with 1 × L, at a net charge of +1", "Binding of HPO₄²⁻, to give Ce(III) with n × phosphate, at a net charge of +3 − 2n"], "method": {"solvent": "There are two models of the water, both inside a continuum. The fuller one gives each solute 12 explicit outer waters, beyond any that are bound to its centre. The other has no outer waters. The continuum has no hydrogen bonds, and hydrates small or highly charged ions too weakly, so without outer waters a reaction that neutralises charge is often too favourable by many powers of ten.", "structures": "The learned potential OrbMol-v2, with a cheap continuum and corrections from DFT, searched the number of bound waters, the donors, the protons' places, the shape and the conformation. The lowest forms were then relaxed in B3LYP-D4 by PySCF, in C-PCM water with SMD's radii, with def2-SVP on H to F, def2-TZVP on heavier atoms (less the main groups' f functions), and diffuse functions on N, chalcogens and halogens. They were ranked by their free energy in ωB97M-V, the main method, less 8 kJ/mol for each bound water, which is our estimate of its gain from outer waters. The lowest was given outer waters, as were any close second and any likely form with one or two more bound waters, which may last only among outer ones. The lowest of those was then taken, by that method and the potential's vibrations, or by DFT's own where those were in doubt. It's used in every method. The model with no outer waters uses the form from which that cluster was begun, which needn't be its own lowest. Except under its clusters, a species is described below as it is with no outer waters.", "outer_waters": "The learned potential searched about 250 arrangements of the outer waters on that form, and B3LYP-D4 relaxed the whole of the likeliest cluster in which the solute keeps its protons and ligands. Its vibrations are from one-sided differences of DFT's forces, less the potential's estimate of their anharmonic error. A solute X has the chemical potential of X(H₂O)₁₂, less that of (H₂O)₁₂ at a twelfth of the liquid's concentration. One minimum so stands for the liquid's many arrangements. Bound waters may come off as it relaxes, which leaves more than 12 outer ones, and those further ones are subtracted at water's own chemical potential. The solute's conformation isn't searched again among the waters, so it may keep an inner hydrogen bond that they would really open. A free ligand, or an ion with only water's ligands, usually has the mean of two or three independent searches. Any CCSD(T) value with outer waters is ωB97M-V's, plus what CCSD(T) changes in the reaction without them, in which each proton is for this counted as H₃O⁺ less H₂O. There is none if a species has another form among the waters.", "free_energies": "All methods share the terms for nuclear motion: a rigid rotor with B3LYP-D4's unscaled harmonic vibrations, from differences of its forces, with Grimme's free-rotor entropy for modes under about 100 cm⁻¹. Small imaginary wavenumbers, which waters' nearly free turns often give, count as real. The terms include the spin's multiplicity and the symmetry number, which for a complex and its clusters is that of its donors on the nearest ideal polyhedron, halved if it's chiral and its ligand isn't. A linear complex has the whole molecule's, if that is larger. Other forms, conformers and orbital degeneracy aren't counted. Solutes are at 1 mol/L, and water is the pure liquid.", "stand_ins": "So it searched again, with a closed-shell element standing in for the centre, for the forms and outer waters of [Ce(H₂O)₈]³⁺, and for the forms and outer waters of [Ce(HPO₄)(H₂O)₈]⁺. DFT relaxed both results with the real element, and the second was taken if it was clearly lower or a new form.", "energies": "Final energies are single points by PySCF, in the def2-TZVPD basis with density fitting, in SMD's continuum of water at 25 °C, with SMD18's radii for Br and I and at least 2 Å for each metal. Elements past Kr have def2's scalar-relativistic core potentials, and there is no other relativity, no spin–orbit coupling and no counterpoise correction. The second continuum is C-PCM, with 1.2 times the van der Waals radii (1.32 Å for H, and at least 2.4 Å for metals) and no surface tensions. The values in a vacuum are on the same structures. There most ions with two or more negative charges don't bind their last electrons, which only the basis holds in. Ce has def2-TZVP, with no diffuse functions. Open shells are unrestricted. Several fillings of the centre's open shell were tried where its levels lie close. ", "water": "With outer waters, a water molecule's chemical potential is the step from (H₂O)₁₂ to (H₂O)₁₃, by the means of about 16 searches of each. Without them, it's that of one molecule in the continuum, at 55.34 mol/L.", "properties": "Charges, spins and Wiberg's bond orders are of ωB97M-V's orbitals in SMD, in intrinsic atomic orbitals that are built on the free atoms' Hartree–Fock orbitals. The frontier levels are that calculation's too, where the lowest empty one is often a diffuse state, and the dipole is about the centre of mass.", "tests": "Of 464 species that were searched again with twice the starts, 13 came out over 14 kJ/mol lower with outer waters, which is 2.5 powers of ten in a constant, and 13 as much higher. The largest fall was 25 kJ/mol. Of 925 searches of outer waters on ions that had several, 1 ended over 25 kJ/mol above their middle one, or the lower of two. Such a stray is left out, but wouldn't be noticed in a complex with a ligand, which nearly always has only one. In 189 reactions with no outer waters, ωB97M-V/def2-QZVPPD was 2.9 kJ/mol from the main method on average (4.2% of their free energies' mean size). In 189 reactions with no outer waters, ωB97M-V by Psi4 was 0.9 kJ/mol from the main method on average (1.3% of their free energies' mean size).", "runs": "The runs below include those on rival forms, whose warnings needn't apply to the forms that are used."}, "results": [{"model": "with 12 outer waters", "equation": "[Ce(H₂O)₈]³⁺ + HPO₄²⁻ ⇌ [Ce(HPO₄)(H₂O)₈]⁺", "known_error": "Against 553 binding constants that were measured, or follow from measured constants, ωB97M-V's values with 12 outer waters were 2.5 powers of ten off on average (50% of their mean size), with a mean error of +1.8. The other methods' average misses were: PBE0-D3(BJ) 3.3, r²SCAN-D4 2.9, CCSD(T) 2.5 (on 131). Between like-charged cases that differ only in the ion or the ligand, the 2741 changes were off by 67% of their measured mean size, and 92% of the 1754 of a power of ten or more had the right sign. Within one oxidation state, the 2708 changes were off by 67% of their measured mean size, and 92% of the 1736 of a power of ten or more had the right sign. The check of ωB97M-V, whose marks were 2 powers of ten, 50% and 85%, was missed. For the 270 with a ligand that we class, like this one, as binding by one donor, the mean error was +0.3, with a standard deviation of 1.9. For the 22 with this case's charges, the mean error was +1.6, with a standard deviation of 1.7. For the 12 with this ion, the mean error was +1.8, with a standard deviation of 2.0. For the 30 with this ligand, the mean error was −0.5, with a standard deviation of 2.0.", "scatter": "Independent searches of one solute's outer waters scatter by about 6 kJ/mol, which here is a standard deviation of about 1.4 in the value.", "log₁₀ K of binding": {"ωB97M-V": 5.6, "PBE0-D3(BJ)": 4.2, "r²SCAN-D4": 5.9}, "agreement": "The 3 methods agree in sign, and span 1.7, or 30% of ωB97M-V's value. They share the structures and the model of the water, whose errors aren't in that spread."}, {"model": "with no outer waters", "equation": "[Ce(H₂O)₈]³⁺ + HPO₄²⁻ ⇌ [Ce(HPO₄)(H₂O)₈]⁺", "known_error": "Against 553 binding constants that were measured, or follow from measured constants, ωB97M-V's values with no outer waters were 9.3 powers of ten off on average (185% of their mean size), with a mean error of +9.3. The other methods' average misses were: PBE0-D3(BJ) 10.0, r²SCAN-D4 10.1, LC-ωPBE-D3(BJ) 10.4, CCSD(T) 9.1 (on 188). Between like-charged cases that differ only in the ion or the ligand, the 2741 changes were off by 121% of their measured mean size, and 93% of the 1754 of a power of ten or more had the right sign. Within one oxidation state, the 2708 changes were off by 120% of their measured mean size, and 93% of the 1736 of a power of ten or more had the right sign. The check of ωB97M-V, whose marks were 2 powers of ten, 50% and 85%, was missed. For the 270 with a ligand that we class, like this one, as binding by one donor, the mean error was +6.9, with a standard deviation of 5.1. For the 22 with this case's charges, the mean error was +14.4, with a standard deviation of 6.3. For the 12 with this ion, the mean error was +8.8, with a standard deviation of 4.4. For the 30 with this ligand, the mean error was +6.5, with a standard deviation of 3.8.", "log₁₀ K of binding": {"ωB97M-V": 13.9, "PBE0-D3(BJ)": 14.1, "r²SCAN-D4": 15.9, "LC-ωPBE-D3(BJ)": 12.9}, "agreement": "The 4 methods agree in sign, and span 3.0, or 22% of ωB97M-V's value. They share the structures and the model of the water, whose errors aren't in that spread.", "in_another_continuum": {"ωB97M-V in C-PCM": 28.9}}], "free_energy's_parts_kJ_per_mol": {"ωB97M-V energy in a vacuum": -2459.2, "ωB97M-V SMD solvation": 2307.1, "B3LYP-D4 nuclear motion, with spin and symmetry": 72.7, "total with no outer waters": -79.4, "ωB97M-V change to the model with outer waters": 47.2, "total with 12 outer waters": -32.2}, "species": [{"species": "[Ce(H₂O)₈]³⁺", "spin": "doublet", "spins_tried": ["doublet"], "ωB97M-V_⟨S²⟩": 0.75, "coordination_number": 8, "shape": "square antiprismatic", "bonds_to_the_centre": [{"donor": "H₂O", "B3LYP-D4_lengths_Å": [2.553, 2.557, 2.558, 2.562, 2.57, 2.571, 2.587, 2.587], "ωB97M-V_bond_orders": [0.32, 0.32, 0.32, 0.32, 0.31, 0.31, 0.3, 0.3]}], "ωB97M-V_charges_e": {"Ce": 1.59, "H₂O, on average": 0.18}, "ωB97M-V_spin_on_the_centre": 1.0, "most_positive_proton": {"on": "O", "ωB97M-V_charge_e": 0.432, "B3LYP-D4_bond_length_Å": 0.971}, "ωB97M-V_levels_eV": {"highest filled": -9.406, "lowest empty": 0.148}, "ωB97M-V_dipole_D": 0.64, "ωB97M-V_SMD_solvation_energy_kJ_per_mol": -1853.2, "B3LYP-D4_zero_point_energy_kJ_per_mol": 493.0, "symmetry_number": 8, "searched": {"relaxations by the learned potential": 528, "constitutions ranked by DFT": 22, "forms that DFT began to relax": 13}, "other_forms": [{"form": "[Ce(H₂O)₉]³⁺", "spin": "doublet", "shape": "tricapped trigonal prismatic", "donors": {"H₂O": 9}, "free_energy_above_it_with_no_outer_waters_kJ_per_mol": {"ωB97M-V": -2.5, "PBE0-D3(BJ)": 3.0, "r²SCAN-D4": -5.6, "LC-ωPBE-D3(BJ)": 4.5}}, {"form": "[Ce(H₂O)₇]³⁺", "spin": "doublet", "shape": "capped octahedral", "donors": {"H₂O": 7}, "free_energy_above_it_with_no_outer_waters_kJ_per_mol": {"ωB97M-V": 10.2, "PBE0-D3(BJ)": 6.1, "r²SCAN-D4": 14.4, "LC-ωPBE-D3(BJ)": 4.2}}], "forms_compared_with_outer_waters": {"about": "Each is from its own search, and as DFT left it. ", "forms": [{"form": "[Ce(H₂O)₈]³⁺", "spin": "doublet", "shape": "square antiprismatic", "donors": {"H₂O": 8}}, {"form": "[Ce(H₂O)₉]³⁺", "spin": "doublet", "shape": "capped square antiprismatic", "donors": {"H₂O": 9}}]}, "its_clusters_with_outer_waters": [{"hydrogen_bonds_given_to_the_outer_waters": 15, "hydrogen_bonds_taken_from_them": 6, "ωB97M-V_charge_on_them_e": 0.63, "B3LYP-D4_bonds_to_the_centre_Å": {"H₂O": [2.527, 2.54, 2.597, 2.598, 2.6, 2.601, 2.615, 2.618]}, "ωB97M-V_chemical_potential_less_that_with_no_outer_waters_kJ_per_mol": -4.1}, {"hydrogen_bonds_given_to_the_outer_waters": 15, "hydrogen_bonds_taken_from_them": 2, "ωB97M-V_charge_on_them_e": 0.85, "B3LYP-D4_bonds_to_the_centre_Å": {"H₂O": [2.527, 2.531, 2.538, 2.554, 2.568, 2.568, 2.625, 2.665]}, "ωB97M-V_chemical_potential_less_that_with_no_outer_waters_kJ_per_mol": -20.2}]}, {"species": "HPO₄²⁻", "spin": "singlet", "the_ligands'_movable_protons_are_on": {"phosphoryl O": 1}, "most_positive_proton": {"on": "O", "ωB97M-V_charge_e": 0.405, "B3LYP-D4_bond_length_Å": 0.97}, "ωB97M-V_most_negative_donor's_charge_e": -1.22, "ωB97M-V_levels_eV": {"highest filled": -8.876, "lowest empty": 1.12}, "ωB97M-V_dipole_D": 5.08, "ωB97M-V_SMD_solvation_energy_kJ_per_mol": -1017.7, "B3LYP-D4_zero_point_energy_kJ_per_mol": 65.9, "symmetry_number": 1, "searched": {"relaxations by the learned potential": 176, "constitutions ranked by DFT": 1, "forms that DFT began to relax": 3}, "its_clusters_with_outer_waters": [{"hydrogen_bonds_given_to_the_outer_waters": 1, "hydrogen_bonds_taken_from_them": 10, "ωB97M-V_charge_on_them_e": -0.66, "ωB97M-V_chemical_potential_less_that_with_no_outer_waters_kJ_per_mol": -61.8}, {"hydrogen_bonds_given_to_the_outer_waters": 1, "hydrogen_bonds_taken_from_them": 8, "ωB97M-V_charge_on_them_e": -0.56, "ωB97M-V_chemical_potential_less_that_with_no_outer_waters_kJ_per_mol": -60.8}, {"hydrogen_bonds_given_to_the_outer_waters": 1, "hydrogen_bonds_taken_from_them": 10, "ωB97M-V_charge_on_them_e": -0.68, "ωB97M-V_chemical_potential_less_that_with_no_outer_waters_kJ_per_mol": -68.3}]}, {"species": "[Ce(HPO₄)(H₂O)₈]⁺", "spin": "doublet", "spins_tried": ["doublet"], "ωB97M-V_⟨S²⟩": 0.75, "coordination_number": 9, "shape": "tricapped trigonal prismatic", "bonds_to_the_centre": [{"donor": "phosphoryl O of HPO₄", "B3LYP-D4_lengths_Å": [2.423], "ωB97M-V_bond_orders": [0.48]}, {"donor": "H₂O", "B3LYP-D4_lengths_Å": [2.611, 2.614, 2.623, 2.624, 2.628, 2.64, 2.641, 2.659], "ωB97M-V_bond_orders": [0.29, 0.28, 0.28, 0.28, 0.29, 0.28, 0.28, 0.25]}], "ωB97M-V_charges_e": {"Ce": 1.44, "HPO₄": -1.45, "H₂O, on average": 0.13}, "ωB97M-V_spin_on_the_centre": 1.01, "the_ligands'_movable_protons_are_on": {"phosphoryl O": 1}, "most_positive_proton": {"on": "O", "ωB97M-V_charge_e": 0.427, "B3LYP-D4_bond_length_Å": 0.97}, "ωB97M-V_levels_eV": {"highest filled": -8.928, "lowest empty": 0.302}, "ωB97M-V_dipole_D": 28.54, "ωB97M-V_SMD_solvation_energy_kJ_per_mol": -563.8, "B3LYP-D4_zero_point_energy_kJ_per_mol": 577.2, "symmetry_number": 1, "searched": {"relaxations by the learned potential": 1320, "constitutions ranked by DFT": 171, "forms that DFT began to relax": 35}, "other_forms": [{"form": "[Ce(HPO₄)(H₂O)₇]⁺", "spin": "doublet", "shape": "dodecahedral", "donors": {"phosphoryl O of HPO₄": 1, "H₂O": 7}, "the_ligands'_movable_protons_are_on": {"phosphoryl O": 1}, "free_energy_above_it_with_no_outer_waters_kJ_per_mol": {"ωB97M-V": -1.5, "PBE0-D3(BJ)": -6.2, "r²SCAN-D4": -0.5, "LC-ωPBE-D3(BJ)": -7.5}}, {"form": "[Ce(HPO₄)(H₂O)₆]⁺", "spin": "doublet", "shape": "capped trigonal prismatic", "donors": {"phosphoryl O of HPO₄": 1, "H₂O": 6}, "the_ligands'_movable_protons_are_on": {"phosphoryl O": 1}, "free_energy_above_it_with_no_outer_waters_kJ_per_mol": {"ωB97M-V": 11.0, "PBE0-D3(BJ)": 1.3, "r²SCAN-D4": 14.0, "LC-ωPBE-D3(BJ)": -1.1}}], "B3LYP-D4_harmonic_wavenumbers_cm⁻¹": "30 41 55 62 66 73 87 91 97 98 102 108 116 124 127 130 136 141 148 153 162 184 188 194 203 213 221 224 229 232 242 256 259 285 290 307 323 345 348 368 372 375 389 391 395 397 408 450 486 498 508 526 534 565 781 819 867 930 961 1004 1023 1114 1559 1564 1566 1568 1573 1597 1601 1613 3246 3326 3389 3653 3755 3758 3759 3760 3768 3808 3809 3811 3813 3833 3838 3839 3839", "B3LYP-D4_atoms_Å": "Ce 0.000 0.000 0.000; O -2.284 4.070 1.521; P -2.037 2.463 1.501; O -1.009 2.169 0.386; O -1.450 2.045 2.850; O -3.391 1.867 1.174; O -2.585 -0.218 -0.421; O 2.077 1.393 -0.762; O -0.604 1.389 -2.185; O 2.128 -1.346 0.737; O 0.684 -1.231 -2.198; O -0.598 -2.550 0.143; O 1.103 1.207 2.074; O -1.157 -0.627 2.289; H -1.305 0.982 -2.717; H 1.477 0.608 2.737; H -1.358 0.255 2.692; H -0.467 -2.938 1.022; H 2.356 1.985 -0.045; H 2.210 -2.230 0.346; H -3.004 0.496 0.133; H 0.946 -0.643 -2.924; H -1.497 4.574 1.784; H 2.972 -0.904 0.548; H 0.313 1.619 2.503; H 1.410 -1.870 -2.114; H -2.947 -1.052 -0.086; H -1.052 2.067 -1.644; H -0.122 -3.134 -0.468; H 1.857 1.978 -1.505; H -2.017 -1.057 2.165", "forms_compared_with_outer_waters": {"about": "Each is from its own search, and as DFT left it. Their free energies are by ωB97M-V and the learned potential's vibrations, and are unsure by about 10 kJ/mol. ", "forms": [{"form": "[Ce(HPO₄)(H₂O)₈]⁺", "spin": "doublet", "shape": "tricapped trigonal prismatic", "donors": {"phosphoryl O of HPO₄": 1, "H₂O": 8}, "the_ligands'_movable_protons_are_on": {"phosphoryl O": 1}, "free_energy_kJ_per_mol": 0}, {"form": "[Ce(HPO₄)(H₂O)₇]⁺", "spin": "doublet", "shape": "dodecahedral", "donors": {"phosphoryl O of HPO₄": 1, "H₂O": 7}, "the_ligands'_movable_protons_are_on": {"phosphoryl O": 1}, "free_energy_kJ_per_mol": 12}]}, "its_clusters_with_outer_waters": [{"hydrogen_bonds_given_to_the_outer_waters": 13, "hydrogen_bonds_taken_from_them": 9, "ωB97M-V_charge_on_them_e": 0.23, "B3LYP-D4_bonds_to_the_centre_Å": {"phosphoryl O of HPO₄": [2.356], "H₂O": [2.63, 2.631, 2.639, 2.657, 2.662, 2.674, 2.675, 2.688]}, "ωB97M-V_chemical_potential_less_that_with_no_outer_waters_kJ_per_mol": -28.5}], "the_first_cluster's_B3LYP-D4_atoms_Å": "Ce 0.000 0.000 0.000; O -2.082 3.776 2.262; P -2.210 2.267 1.728; O -0.894 1.931 1.012; O -2.404 1.340 2.941; O -3.395 2.247 0.775; O -2.632 -0.119 -0.533; O 2.102 1.470 -0.583; O -0.705 1.563 -2.052; O 2.047 -1.696 0.306; O 0.742 -0.818 -2.387; O -0.759 -2.525 -0.370; O 1.338 0.528 2.234; O -1.241 -1.001 2.103; H -1.221 0.967 -2.642; H 2.150 0.048 2.528; H -1.623 -0.198 2.537; H -0.394 -2.989 0.413; H 2.129 2.230 0.041; H 2.113 -2.292 -0.471; H -3.013 0.726 -0.192; H 1.217 -0.152 -2.905; H -1.230 3.923 2.772; H 2.903 -1.214 0.333; H 0.810 0.701 3.049; H 1.295 -1.630 -2.407; H -3.076 -0.822 -0.004; H -1.346 2.288 -1.830; H -0.312 -2.926 -1.131; H 2.069 1.851 -1.496; H -2.034 -1.505 1.817; O 0.230 3.987 3.598; H 0.165 3.122 4.060; H 0.914 3.824 2.910; O 1.632 2.475 -3.063; H 0.711 2.171 -2.860; H 1.918 1.951 -3.827; O 4.234 0.008 0.279; H 4.944 -0.126 -0.365; H 3.582 0.625 -0.138; O -2.511 -0.183 -3.261; H -2.098 -1.013 -3.543; H -2.678 -0.296 -2.294; O 2.162 -3.165 -2.058; H 1.672 -3.997 -2.161; H 3.028 -3.323 -2.465; O -0.159 1.339 4.400; H -0.231 0.882 5.250; H -1.063 1.309 3.981; O 0.548 -3.152 2.120; H -0.036 -2.419 2.401; H 1.255 -2.688 1.621; O -2.583 3.452 -1.495; H -3.282 3.407 -2.164; H -2.975 3.042 -0.676; O 3.755 -0.553 2.947; H 3.753 -1.516 3.050; H 4.109 -0.395 2.044; O 2.105 3.089 1.679; H 1.895 2.165 1.973; H 3.014 3.251 1.972; O -3.712 -1.887 1.265; H -4.199 -1.328 1.927; H -4.186 -2.728 1.196; O -4.693 -0.078 3.018; H -3.869 0.480 3.040; H -4.816 -0.390 3.927"}], "run_times": ["a search by a learned potential (OrbMol-v2, with a cheap continuum), with single points by B3LYP-D4 in C-PCM water in PySCF, 3 runs (3 to 31 atoms): 18 to 640 s each on 8 vCPUs (AMD EPYC).", "relaxation of the likeliest forms by B3LYP-D4 in C-PCM water, in PySCF, 8 runs (25 to 31 atoms): 551 to 3,963 s each on 16 vCPUs (AMD EPYC, Intel Xeon).", "a search by a learned potential (OrbMol-v2, with a cheap continuum), with single points and forces by B3LYP-D4 in C-PCM water in PySCF (31 atoms): 680 s on 8 vCPUs (AMD EPYC).", "a search by a learned potential (OrbMol-v2, with a cheap continuum and a closed-shell stand-in for the centre), with single points by B3LYP-D4 in C-PCM water in PySCF (28 atoms): 506 s on 8 vCPUs (AMD EPYC).", "a search by a learned potential (OrbMol-v2, with a cheap continuum and a closed-shell stand-in for the centre), with single points and forces by B3LYP-D4 in C-PCM water in PySCF (28 atoms): 740 s on 8 vCPUs (AMD EPYC).", "relaxation of the likeliest forms by B3LYP-D4 in C-PCM water, in PySCF (19 atoms): 372 s on 8 vCPUs (AMD EPYC).", "relaxation of the likeliest forms by B3LYP-D4 in C-PCM water, in PySCF, 2 runs (3 to 6 atoms): 17 to 89 s each on 4 vCPUs (AMD EPYC, Intel Xeon).", "vibrations by B3LYP-D4 in C-PCM water, in PySCF, 2 runs (3 to 6 atoms): 5 to 32 s each on 4 vCPUs (AMD EPYC).", "def2-TZVPD single points in PySCF, in four functionals in SMD water, and in ωB97M-V also in C-PCM and a vacuum, 7 runs (3 to 25 atoms): 11 to 2,098 s each on 4 vCPUs (AMD EPYC, Intel Xeon).", "def2-TZVPD single points in PySCF, in four functionals in SMD water, and in ωB97M-V also in C-PCM and a vacuum, 9 runs (25 to 31 atoms): 748 to 1,913 s each on 8 vCPUs (AMD EPYC, Intel Xeon).", "vibrations by B3LYP-D4 in C-PCM water, in PySCF, 6 runs (25 to 31 atoms): 849 to 1,226 s each on 32 vCPUs (AMD EPYC, Intel Xeon).", "vibrations by B3LYP-D4 in C-PCM water, in PySCF, 2 runs (22 to 25 atoms): 736 to 1,107 s each on 16 vCPUs (AMD EPYC).", "a search of outer waters by a learned potential (OrbMol-v2, with a cheap continuum), 9 runs (42 to 67 atoms): 477 to 1,968 s each on 32 vCPUs (AMD EPYC, Intel Xeon).", "relaxation with outer waters by B3LYP-D4 in C-PCM water, in PySCF, 12 runs (61 to 67 atoms): 1,302 to 3,821 s each on 32 vCPUs (AMD EPYC, Intel Xeon).", "a search of outer waters by a learned potential (OrbMol-v2, with a cheap continuum), with a closed-shell stand-in for the centre, 6 runs (61 to 67 atoms): 1,505 to 2,803 s each on 32 vCPUs (AMD EPYC, Intel Xeon).", "def2-TZVPD single points in PySCF, in three functionals in SMD water, 5 runs (61 to 64 atoms): 1,321 to 2,568 s each on 32 vCPUs (AMD EPYC, Intel Xeon).", "vibrations with outer waters by B3LYP-D4 in C-PCM water, in PySCF, 21 runs (42 to 67 atoms): 1,220 to 3,810 s each on 32 vCPUs (AMD EPYC, Intel Xeon).", "relaxation with outer waters by B3LYP-D4 in C-PCM water, in PySCF, 3 runs (42 atoms): 444 to 494 s each on 16 vCPUs (AMD EPYC).", "def2-TZVPD single points in PySCF, in three functionals in SMD water, 3 runs (42 atoms): 458 to 508 s each on 16 vCPUs (AMD EPYC).", "a search by a learned potential (OrbMol-v2, with a cheap continuum), with single points by B3LYP-D4 in C-PCM water in PySCF (31 atoms): 992 s on 16 vCPUs (AMD EPYC).", "a search by a learned potential (OrbMol-v2, with a cheap continuum), with single points and forces by B3LYP-D4 in C-PCM water in PySCF, 2 runs (31 to 34 atoms): 1,558 to 3,448 s each on 16 vCPUs (AMD EPYC).", "a search by a learned potential (OrbMol-v2, with a cheap continuum and a closed-shell stand-in for the centre), with single points by B3LYP-D4 in C-PCM water in PySCF (31 atoms): 2,214 s on 16 vCPUs (AMD EPYC).", "a search by a learned potential (OrbMol-v2, with a cheap continuum and a closed-shell stand-in for the centre), with single points and forces by B3LYP-D4 in C-PCM water in PySCF, 2 runs (31 atoms): 2,342 to 3,197 s each on 16 vCPUs (AMD EPYC).", "def2-TZVPD single points in PySCF, in three functionals in SMD water (67 atoms): 1,800 s on 60 vCPUs (Intel Xeon)."]}